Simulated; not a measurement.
{"material": "amorphous B₅₆Al₂₃Na₂₁ oxide", "family": "silicate glasses and oxynitrides", "design": {"base": "B", "second": "Na", "second_percent": 21, "third": "Al", "third_percent": 23, "fourth": null, "fourth_percent": 0, "nitrogen": 0}, "nominal_atomic_percent": {"Al": 10.04, "B": 24.45, "Na": 9.17, "O": 56.33}, "method": "One cell of this glass, which learned potentials quenched from the melt and DFT then relaxed. One cell's values scatter about the glass's. Springs kept the hot anions from pairing. So fast a quench leaves more disorder than a real glass has, and the composition may really crystallise or unmix. VASP then calculated the cells in r²SCAN+rVV10 at one k-point, without spin. A cell counts as relaxed if no force is over 0.15 eV/Å. A learned potential proposes how the ions follow a strain or a field, and directions in which it slides are pinned. That can leave one cell's modulus a fifth too high. The moduli are Voigt's averages, an upper bound. Neighbours are counted within 1.32 times the cation's usual distance to its three nearest anions, and their means are over the cations. The mean bond length averages each kind of bond's median. The formation energy is from the elements' crystals and molecules, whose runs had their own cutoff and k-meshes, with no correction. The electrons' responses are plain r²SCAN's. The spectrum is of independent electrons on a finer mesh, with the empty bands raised by HSE06's shift. Tauc's line is fitted where α is 30,000 to 200,000 per cm, and no gap is given where it ends well below the cells' lowest transitions. The index is at 633 nm, from ε∞ in a finite field, with that spectrum's dispersion.", "check_against_measurements": {"summary": "Against measurements on dense films and bulk glasses of oxides and oxynitrides, this method's mean error, and its root-mean-square error in a change, were: density 1% low and 5% (45 cases); Young's modulus 18% low and 21% (29 cases); index 1% high and 3% (34 cases); dielectric constant κ 3% low and 37% (76 cases); Tauc gap 13% low and 23% (31 cases, and 1 with no value). Over amorphous materials of all sorts, they were 1% high and 2% for 50 bond lengths, and 1% high and 13% for 53 coordination numbers. No formation energy or thermal conductivity was compared.", "properties": {"density": {"bar": "met", "least_change_taken_as_resolved": "12%"}, "Young's modulus": {"bar": "missed, with an error in a change of 21% (23% among films), against a bar of 11% and 64% for predicting no change", "least_change_taken_as_resolved": "26%"}, "refractive index": {"bar": "missed, with an error in a change of 4.1% among films, against a bar of 3.5% and 19% for predicting no change", "least_change_taken_as_resolved": "7%"}, "dielectric constant κ": {"bar": "missed, with an error in a change of 37% (45% among films), against a bar of 15% and 90% for predicting no change", "least_change_taken_as_resolved": "57%"}, "Tauc gap": {"bar": "missed, with an error in a change of 23%, against a bar of 9% and 39% for predicting no change", "least_change_taken_as_resolved": "26%"}, "mean bond length": {"bar": "missed, with an error in a change of 2.7% among films, against a bar of 2% and 22% for predicting no change", "least_change_taken_as_resolved": "4%"}, "mean coordination number": {"bar": "missed, with an error in a change of 13% (15% among films), against a bar of 10% and 69% for predicting no change", "least_change_taken_as_resolved": "17%"}}}, "atoms_in_the_cell": {"Al": 10, "B": 25, "Na": 9, "O": 57}, "density_g_per_cm3": 2.031, "mean_coordination": 3.705, "mean_bond_length_angstrom": 1.775, "formation_energy_ev_per_atom": -2.669, "static_dielectric_constant": 4.861, "refractive_index": 1.466, "tauc_gap_ev": 6.981, "electronic_dielectric_constant": 2.123, "hse06_gap_between_levels_at_gamma_ev": 5.927, "failures": ["It gave no elastic constants. They came out unstable, which this method's noise can cause."], "structure_from_the_learned_potential": {"cubic_cell_side_angstrom": 11.069, "positions_angstrom": {"Al": [[8.179, 6.342, 6.437], [1.391, 0.346, 3.399], [3.188, 5.52, 6.753], [0.206, 7.343, 10.461], [5.612, 7.815, 6.242], [4.058, 3.481, 0.225], [8.483, 9.478, 6.699], [1.148, 1.622, 7.985], [0.207, 9.894, 0.969], [6.676, 10.37, 0.586]], "B": [[9.072, 7.735, 8.812], [9.991, 7.527, 1.849], [2.653, 2.769, 2.445], [5.729, 4.668, 2.019], [6.412, 10.305, 5.245], [3.602, 7.799, 5.058], [5.061, 8.146, 9.081], [9.289, 0.827, 8.259], [5.751, 0.02, 3.095], [8.942, 2.626, 9.766], [3.358, 1.623, 9.644], [9.16, 0.88, 0.444], [0.758, 4.264, 7.162], [10.013, 6.816, 4.166], [2.71, 5.726, 10.086], [1.706, 10.803, 6.02], [5.444, 1.402, 5.072], [4.682, 5.239, 8.612], [10.661, 10.185, 5.094], [2.73, 4.805, 3.909], [4.648, 10.433, 9.676], [7.612, 7.843, 10.917], [1.473, 6.886, 4.038], [6.054, 6.331, 10.232], [9.331, 4.466, 8.165]], "Na": [[6.311, 7.767, 3.066], [8.886, 10.325, 3.024], [5.899, 2.592, 7.868], [1.134, 1.554, 0.471], [1.977, 9.832, 9.046], [0.137, 7.301, 6.757], [2.92, 2.375, 5.354], [5.626, 4.619, 5.088], [8.951, 4.926, 0.472]], "O": [[0.67, 8.991, 10.639], [5.886, 10.601, 10.135], [5.25, 7.45, 10.26], [9.22, 3.936, 9.469], [4.338, 2.554, 9.823], [9.475, 6.335, 5.292], [1.665, 5.622, 3.569], [5.9, 0.318, 5.853], [7.233, 8.673, 0.825], [5.2, 2.537, 5.656], [10.836, 11.059, 4.075], [10.248, 6.785, 0.734], [5.248, 1.136, 3.706], [5.593, 3.829, 1.072], [3.05, 2.431, 1.194], [10.495, 4.331, 7.5], [6.618, 10.256, 3.881], [4.755, 8.428, 4.757], [1.345, 3.048, 6.979], [0.227, 7.365, 4.276], [8.649, 7.863, 7.46], [9.158, 2.24, 11.056], [9.397, 6.847, 2.942], [5.539, 10.73, 1.844], [3.207, 3.929, 2.969], [3.447, 5.85, 8.851], [2.038, 1.946, 9.463], [6.659, 6.547, 5.703], [5.704, 7.763, 7.988], [5.973, 5.489, 2.916], [2.342, 0.055, 4.876], [8.743, 10.779, 7.746], [4.716, 4.726, 7.377], [1.443, 5.425, 6.989], [10.605, 1.116, 8.313], [1.459, 10.651, 1.872], [0.601, 9.909, 6.021], [7.251, 6.449, 10.912], [9.448, 9.571, 5.264], [8.291, 8.276, 9.802], [2.514, 7.742, 4.259], [8.27, 5.09, 7.633], [8.405, 1.775, 8.821], [5.724, 5.21, 9.525], [3.677, 7.195, 6.32], [10.347, 0.264, 0.46], [8.03, 0.337, 0.933], [6.849, 9.273, 6.048], [1.538, 6.337, 10.119], [10.224, 8.848, 1.95], [2.021, 0.306, 7.213], [3.624, 0.275, 9.645], [4.214, 9.232, 9.125], [3.257, 4.987, 11.055], [1.753, 2.07, 3.179], [10.271, 7.192, 8.996], [3.313, 4.823, 5.115]]}}, "structure_relaxed_by_dft": {"cubic_cell_side_angstrom": 11.069, "positions_angstrom": {"Al": [[8.17, 6.344, 6.428], [1.421, 0.327, 3.383], [3.184, 5.531, 6.754], [0.202, 7.341, 10.446], [5.618, 7.833, 6.243], [4.08, 3.486, 0.211], [8.491, 9.472, 6.702], [1.155, 1.63, 7.997], [0.211, 9.897, 0.962], [6.676, 10.353, 0.593]], "B": [[9.064, 7.722, 8.81], [9.99, 7.533, 1.844], [2.672, 2.761, 2.433], [5.709, 4.688, 2.041], [6.412, 10.306, 5.239], [3.603, 7.83, 5.054], [5.049, 8.138, 9.08], [9.308, 0.815, 8.278], [5.742, 0.009, 3.086], [8.925, 2.628, 9.779], [3.371, 1.624, 9.648], [9.153, 0.884, 0.466], [0.75, 4.274, 7.176], [10.008, 6.823, 4.167], [2.714, 5.73, 10.074], [1.725, 10.802, 6.016], [5.409, 1.398, 5.065], [4.69, 5.233, 8.6], [10.684, 10.167, 5.091], [2.733, 4.815, 3.898], [4.64, 10.417, 9.687], [7.615, 7.829, 10.928], [1.48, 6.905, 4.02], [6.058, 6.315, 10.235], [9.313, 4.471, 8.174]], "Na": [[6.328, 7.781, 3.085], [8.899, 10.332, 3.038], [5.882, 2.61, 7.865], [1.156, 1.542, 0.478], [1.967, 9.841, 9.031], [0.134, 7.308, 6.751], [2.879, 2.39, 5.346], [5.61, 4.626, 5.104], [8.934, 4.924, 0.5]], "O": [[0.647, 8.995, 10.622], [5.884, 10.567, 10.142], [5.251, 7.432, 10.256], [9.178, 3.943, 9.481], [4.36, 2.555, 9.812], [9.475, 6.334, 5.294], [1.685, 5.645, 3.534], [5.878, 0.314, 5.845], [7.244, 8.662, 0.839], [5.153, 2.534, 5.646], [10.869, 11.043, 4.071], [10.247, 6.786, 0.729], [5.227, 1.125, 3.695], [5.593, 3.859, 1.08], [3.079, 2.43, 1.181], [10.5, 4.334, 7.553], [6.637, 10.266, 3.874], [4.751, 8.487, 4.772], [1.334, 3.05, 6.981], [0.228, 7.363, 4.274], [8.639, 7.854, 7.457], [9.14, 2.244, 0.003], [9.389, 6.857, 2.942], [5.524, 10.705, 1.839], [3.212, 3.925, 2.968], [3.449, 5.849, 8.834], [2.05, 1.954, 9.469], [6.653, 6.564, 5.686], [5.696, 7.772, 7.983], [5.934, 5.51, 2.944], [2.362, 0.046, 4.867], [8.788, 10.761, 7.753], [4.72, 4.723, 7.362], [1.439, 5.434, 6.99], [10.621, 1.126, 8.351], [1.484, 10.634, 1.854], [0.628, 9.894, 6.025], [7.25, 6.432, 10.925], [9.465, 9.562, 5.269], [8.281, 8.252, 9.802], [2.515, 7.766, 4.254], [8.259, 5.077, 7.606], [8.41, 1.763, 8.831], [5.73, 5.197, 9.516], [3.691, 7.193, 6.303], [10.348, 0.277, 0.491], [8.018, 0.333, 0.943], [6.86, 9.282, 6.048], [1.542, 6.343, 10.12], [10.232, 8.855, 1.948], [2.029, 0.325, 7.206], [3.625, 0.273, 9.662], [4.191, 9.219, 9.135], [3.27, 4.981, 11.036], [1.764, 2.055, 3.158], [10.263, 7.169, 8.989], [3.293, 4.83, 5.115]]}}, "run_times": ["melt and quench on the learned potential PET-MAD-S 1.6 (with VASP's single points, to correct its pressure), 6 runs (100 to 101 atoms): 2,923 to 7,580 s each on 4 vCPUs (AMD EPYC, Intel Xeon).", "r²SCAN+rVV10 relaxation in VASP, 6 runs (100 to 101 atoms): 648 to 2,015 s each on 16 vCPUs (AMD EPYC, Intel Xeon).", "r²SCAN response to a field in VASP, 4 runs (100 to 101 atoms): 761 to 1,367 s each on 16 vCPUs (AMD EPYC, Intel Xeon).", "r²SCAN+rVV10 force constants in VASP, 4 runs (100 to 101 atoms): 742 to 1,120 s each on 16 vCPUs (AMD EPYC).", "r²SCAN+rVV10 elastic constants in VASP, 5 runs (100 to 101 atoms): 1,294 to 1,968 s each on 16 vCPUs (AMD EPYC, Intel Xeon).", "HSE06 levels in VASP, 4 runs (100 to 101 atoms): 113 to 189 s each on 16 vCPUs (AMD EPYC).", "r²SCAN optical spectrum in VASP, 4 runs (100 to 101 atoms): 393 to 718 s each on 16 vCPUs (AMD EPYC, Intel Xeon).", "r²SCAN response to a field in VASP (again, by damped steps, as the Born charges had missed their sum rule), 2 runs (101 atoms): 1,929 to 2,398 s each on 16 vCPUs (AMD EPYC).", "r²SCAN+rVV10 elastic constants in VASP, with no result: 1,851 s on 16 vCPUs (AMD EPYC)."]}